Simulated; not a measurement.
{"formula": "MnPtGe", "space_group": "P-6m2", "property": "magnetic ground state among collinear orders", "method": {"name": "r²SCAN", "program": "dft", "known_error": "On metals of V to Ni other than oxides and halides in our tests, it told rightly whether a magnet has a net moment or is an antiferromagnet in 82 of 96, made strong magnets' net moments 14% too large on average, and gave moments to 13 of 22 that have no magnetic order. Its competing phases and elements may have used any of our builds. Put on one zero, their energies agreed within 0.13 meV per atom in nine of ten, but about one magnetic run in fifty ended in another state."}, "notes": ["The moments are spins alone, and a site's is that within a sphere whose radius is about 0.4 of its atom's shortest bond.", "The values with spin–orbit coupling rest on a further run, with no atom moved and the spins started along c. All the others leave it out.", "Moments that are too large can reverse the polarisation's sign, as they do in iron.", "In our tests r²SCAN made most magnetic metals' net moments too large, a few by over half. A weak moment can be several times too large, and even a large one may not be real.", "r²SCAN's large moments on Mn made several metals' volumes over 5% too large in our tests."], "caution": "Some of these results are doubtful; see the notes after them.", "structure": {"cell": {"a": 4.272, "c": 2.936}, "sites": [["Mn", "1a", 0, 0, 0], ["Pt", "1d", "1/3", "2/3", 0.5], ["Ge", "1f", "2/3", "1/3", 0.5]], "relaxed_in": "r²SCAN", "starting_structure": "a calculated one from the Alexandria database"}, "values": {"magnetic_order": "ferromagnetic", "kind_of_order_is_decided_in_this_method": true, "net_moment_μB_per_formula_unit": 3.94, "magnetisation_T": 0.99, "site_moments_μB": {"Mn": 4.05, "Pt": 0.09, "Ge": -0.09}, "spin_polarisation_at_fermi_level_percent": -29, "with_spin_orbit": {"sizes_of_spin_moments_μB": {"Mn": 4.05}, "net_spin_moment_μB_per_formula_unit": 3.93}, "without_it_on_the_same_k_points": {"sizes_of_spin_moments_μB": {"Mn": 4.05}, "net_spin_moment_μB_per_formula_unit": 3.93}, "list_of_orders": [{"order": "parallel spins", "energy_meV_per_magnetic_atom": 0}, {"order": "spins opposed in none of the Mn–Mn pairs at 2.94 Å and 1/3 at 4.27 Å", "energy_meV_per_magnetic_atom": 34}, {"order": "spins opposed in half of the Mn–Mn pairs at 2.94 Å and none at 4.27 Å", "energy_meV_per_magnetic_atom": 71}, {"order": "spins opposed in none of the Mn–Mn pairs at 2.94 Å and 2/3 at 4.27 Å", "energy_meV_per_magnetic_atom": 85}, {"order": "spins opposed in all of the Mn–Mn pairs at 2.94 Å and 2/3 at 4.27 Å", "energy_meV_per_magnetic_atom": 136}]}, "measured": ["Measured on MnPtGe (P-62c): saturation moment per atom 1.1 μB (powder, 1.8 K, SQUID magnetometry)."], "ground_state": {"method": "r²SCAN", "program": "dft", "energy_above_hull_meV_per_atom": 61}, "notes_on_the_results": {"notes": ["By their coarse meshes of k-points, the list's energies can be several meV off.", "The polarisation is averaged over about 0.1 eV, and is negative since it favours the minority spin.", "Another structure of this formula, one built by analogy with a form of MnNiGe, in space group Pnma, lies 22 meV per atom below the crystal.", "This is the lowest state found from seven collinear starts. The list's distances and energies, per Mn, are from rougher runs with fewer k-points, on the structure relaxed from parallel spins. With the two compared states relaxed and with the full k-points, the best other state of short period (spins opposed in none of the pairs at 2.94 Å and 2/3 at 4.27 Å) lies 80 meV per Mn higher. An order that turns over less often, as with two layers up and two down, or unevenly, as with one spin in four, lies closer to parallel spins, at +35 meV per Mn with the full k-points, but isn't counted as the best other state. At least one more order whose period is longer than the shortest in its direction lies closer too, and isn't counted either. The list leaves out further states, from +101 up."]}}